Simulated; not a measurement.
{"formula": "MgZn3Se4", "space_group": "I-42m", "property": "point defect", "of": {"defect": "Se on Zn's site", "site": ["Zn", "2b", 0, 0, 0.5]}, "method": {"name": "HSE06 supercell at one k-point, with the atoms held where r²SCAN left them after a search in PBEsol, and corrected for its size", "program": "VASP 6.6.1, with our DFT code for the band gap and the permittivities, and pydefect 0.10.1 for the correction", "known_error": "This sort of defect wasn't checked systematically, but donors' levels deeper than 0.1 eV were 0.3 eV from measured ones on average, and anion vacancies' 0.5 eV."}, "notes": ["Only the nearest neighbours are listed, so longer bonds may be left out.", "The remaining notes are on the crystal's structure and ground state.", "The gap in r²SCAN is typically 20 to 30% too narrow, by our tests."], "caution": "Some of these results are doubtful; see the notes after them.", "values": {"host_band_gap_eV": 2.68, "stable_charges": [2, 1, 0, -1, -2], "transition_levels": [{"charges": "+2/+1", "above_valence_band_eV": 0.31, "below_conduction_band_eV": 2.37}, {"charges": "+1/0", "above_valence_band_eV": 0.69, "below_conduction_band_eV": 1.99}, {"charges": "0/-1", "above_valence_band_eV": 1.93, "below_conduction_band_eV": 0.74}, {"charges": "-1/-2", "above_valence_band_eV": 2.02, "below_conduction_band_eV": 0.66}]}, "structure": {"cell": {"a": 5.739, "c": 11.464}, "sites": [["Mg", "2a", 0, 0, 0], ["Zn", "2b", 0, 0, 0.5], ["Zn", "4d", 0, 0.5, 0.25], ["Se", "8i", 0.2422, 0.2422, 0.3718]], "relaxed_in": "r²SCAN", "starting_structure": "a calculated one from the Alexandria database"}, "ground_state": {"method": "r²SCAN", "program": "our DFT code", "energy_above_hull_meV_per_atom": 11, "magnetic_order": "none"}, "notes_on_the_results": {"notes": ["Charges from +4 to −2 were calculated, in a supercell of 48 atoms whose images lie 10.7 Å apart. There, at one mean-value k-point, away from Γ, VASP relaxed 25 defect structures with PBEsol, and then, with r²SCAN, the best at each charge that the defect held. A relaxation stops, often at its first step in the second functional, once it is predicted to gain under 4 meV more in the first or 8 meV in the second, and that gain is counted. One that runs out of steps may have up to 50 meV left. The size correction (after Kumagai and Oba) uses a static permittivity of 8.7. Of two sites it is on the one that is lowest at a charge of +4, by 0.06 eV in PBEsol. Its other charges were started only there, and on another site its levels may differ.", "VASP then ran HSE06 on five of the defect's structures and on the perfect cell, with the atoms held. Those are the states that were stable in r²SCAN or might become so, and the hybrid hasn't tested any other charge. The valence-band top is the perfect cell's highest level, moved by r²SCAN's step from its k-point to the true top, and the gap of 2.7 eV is HSE06's by our DFT code.", "As the Fermi level rises through the gap, the defect's charge goes from +2 to +1, then 0, then −1, then −2. (+2/+1) lies 0.31 eV above the valence-band top and 2.37 eV below the conduction-band bottom. (+1/0) lies 0.69 eV above the valence-band top and 1.99 eV below the conduction-band bottom. (0/−1) lies 1.93 eV above the valence-band top and 0.74 eV below the conduction-band bottom. (−1/−2) lies 2.02 eV above the valence-band top and 0.66 eV below the conduction-band bottom.", "Counting from the valence-band top, the study from r²SCAN's energies, in the same gap, has (+2/+1) at 0.31 eV; (+1/0) at 0.73 eV; (0/−1) at 1.85 eV; (−1/−2) at 2.00 eV.", "At a charge of +2, it has 4 Se at 2.58 Å, where Zn had 4 Se at 2.45 Å. At a charge of +1, with one unpaired electron and 84% of the atoms' spin on two Se, it has 4 Se at 2.54 to 3.02 Å, where Zn had 4 Se at 2.45 Å, and lies 0.5 Å off the site. At a charge of 0, it has 3 Se at 2.54 to 2.61 Å, where Zn had 4 Se at 2.45 Å (of which 1 Se is now 3.39 Å away), and lies 0.9 Å off the site. At a charge of −1, with one unpaired electron and 56% of the atoms' spin on one Se, it has 2 Se at 2.47 to 2.70 Å and 1 Mg at 2.76 Å, where Zn had 4 Se at 2.45 Å (of which 2 Se are now 3.01 to 3.43 Å away), and lies 1.2 Å off the site, and one Se atom has moved 0.7 Å away from the defect's site. At a charge of −2, it has 2 Se at 2.56 to 2.65 Å and 2 Mg at 2.69 to 2.81 Å, where Zn had 4 Se at 2.45 Å (of which 2 Se are now 3.47 Å away), and lies 1.4 Å off the site, and one Se atom has moved 0.7 Å away from the defect's site.", "The charge −1 is stable by only 0.05 eV, which is within this method's error, so it may not be stable at all. HSE06 often makes so wide a gap too narrow, by a few tenths of an eV or, in the widest, by over 2 eV, so levels may lie further from one edge or both than is given, and one just inside the true gap may be missed."]}, "run_times": {"this_property": ["Our DFT code, r²SCAN single point (8 atoms, 75 k-points): 8 s on 4 vCPUs (Intel Xeon 6975P-C).", "Our DFT code, HSE06 single point with band energies (8 atoms, 75 k-points, bands at 1 k-point): 45 s on 16 vCPUs (Intel Xeon).", "Our DFT code, r²SCAN single point with band energies (8 atoms, 5×5×5 k-mesh, bands at 4 k-points): 6 s on 4 vCPUs (Intel Xeon 6975P-C).", "Our DFT code, r²SCAN DFPT Γ-point phonons, permittivity and Born charges with their ground state (8 atoms, 75 k-points, further k-points of its own for the field's response): 2.3 min on 4 vCPUs (Intel Xeon Platinum 8488C).", "pydefect, finite-size charge corrections, 28 runs: 2 s each on 4 vCPUs, summing to 56 s.", "Its runs, timed or not, include those on the perfect crystal, and the semilocal search for the defect's structures."]}}